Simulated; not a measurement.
{"formula": "SrY2Ag3", "space_group": "P4/mmm", "property": "Bader charges", "method": {"name": "r²SCAN, with Bader's analysis of the density", "program": "our DFT code", "known_error": "In our tests on over 100 crystals, our DFT code's and VASP's mean charges of an element differed by 0.01 e in the median, and by about 0.3 e at most, in perchlorates, where our DFT code's match a calculation with all the electrons."}, "notes": ["A Bader charge is not an oxidation state: in a salt it's usually smaller, and in an alloy it also counts how the atoms share the space.", "Our own script averages the atoms' charges, and gives any maximum of the density on a bond between two like atoms of a non-metal or metalloid to those atoms.", "Electrons between the atoms, as in an electride, count as an atom's unless the density has a maximum there."], "values": {"mean_charges_e": {"Sr": 1.26, "Y": 1.6, "Ag": -1.49}, "mean_basin_volumes_Å3": {"Sr": 21.3, "Y": 17.3, "Ag": 32.4}}, "structure": {"cell": {"a": 3.701, "c": 11.182}, "sites": [["Sr", "1a", 0, 0, 0], ["Y", "2g", 0, 0, 0.34], ["Ag", "1d", 0.5, 0.5, 0.5], ["Ag", "2h", 0.5, 0.5, 0.1976]], "relaxed_in": "r²SCAN", "starting_structure": "a calculated one from the Alexandria database"}, "ground_state": {"method": "r²SCAN", "program": "our DFT code", "energy_above_hull_meV_per_atom": 29, "magnetic_order": "none"}, "run_times": {"this_property": ["Our DFT code, r²SCAN single point with Bader charges (6 atoms, 588 k-points): 18 s on 4 vCPUs (AMD EPYC)."]}}